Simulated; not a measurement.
{"formula": "Mn2Pd9Cu", "space_group": "P4/mmm", "property": "magnetic ground state among collinear orders", "method": {"name": "r²SCAN", "program": "dft", "known_error": "On metals of V to Ni other than oxides and halides in our tests, it told rightly whether a magnet has a net moment or is an antiferromagnet in 82 of 96, made strong magnets' net moments 14% too large on average, and gave moments to 13 of 22 that have no magnetic order. Its competing phases and elements may have used any of our builds. Put on one zero, their energies agreed within 0.13 meV per atom in nine of ten, but about one magnetic run in fifty ended in another state."}, "notes": ["The moments are spins alone, and a site's is that within a sphere whose radius is about 0.4 of its atom's shortest bond.", "A label such as Pd2 counts that element's sites, in the structure's order.", "Plain r²SCAN's moments in the antiferromagnetic metals that we tested were about right where the measured ones are large, but 1 to 2 μB too high where those are about 2 μB or less. Plain r²SCAN also gives moments, small or large, to many metals that have no magnetic order."], "caution": "Some of these results are doubtful; see the notes after them.", "values": {"magnetic_order": "antiferromagnetic", "kind_of_order_is_decided_in_this_method": false, "net_moment_μB_per_formula_unit": 0.0, "site_moments_μB": {"Mn": [4.18, -4.18], "Pd2": [0.25, -0.25], "Pd3": [0.24, -0.24], "Pd4": [0.16, -0.16]}, "list_of_orders": [{"order": "the ground state's order (spins opposed in none of the Mn–Mn pairs at 3.88 Å, none at 3.93 Å and all at 7.72 Å)", "energy_meV_per_magnetic_atom": -6.5}, {"order": "spins opposed in none of the Mn–Mn pairs at 3.88 Å, all at 3.93 Å and all at 7.72 Å", "energy_meV_per_magnetic_atom": -4.5}, {"order": "parallel spins", "energy_meV_per_magnetic_atom": 0}, {"order": "spins opposed in 1/4 of the Mn–Mn pairs at 3.88 Å, none at 3.93 Å and none at 7.72 Å", "energy_meV_per_magnetic_atom": 7.4}, {"order": "spins opposed in all of the Mn–Mn pairs at 3.88 Å, none at 3.93 Å and all at 7.72 Å", "energy_meV_per_magnetic_atom": 38}]}, "structure": {"cell": {"a": 3.889, "c": 11.599}, "sites": [["Mn", "2g", 0, 0, 0.3311], ["Pd", "1c", 0.5, 0.5, 0], ["Pd", "2e", 0, 0.5, 0.5], ["Pd", "2h", 0.5, 0.5, 0.3318], ["Pd", "4i", 0, 0.5, 0.1634], ["Cu", "1a", 0, 0, 0]], "relaxed_in": "r²SCAN", "starting_structure": "a calculated one from the Alexandria database"}, "ground_state": {"method": "r²SCAN", "program": "dft", "energy_above_hull_meV_per_atom": 12}, "notes_on_the_results": {"notes": ["By their coarse meshes of k-points, the list's energies can be several meV off.", "The magnetic order is undecided, since the lowest states are too close to rank with confidence. One of them has a net moment of 10.8 μB per formula unit, and the values are for another. Spins are parallel out to 6.75 Å, and opposed in all of the Mn–Mn pairs at 7.68 Å and in none at 7.78 Å. The spins form (001) layers 3.9 to 7.7 Å apart, two up and two down.", "This is the lowest state found from 13 collinear starts. The list's distances and energies, per Mn, are from rougher runs with fewer k-points, on the structure relaxed from parallel spins. With the two compared states relaxed and with the full k-points, this state lies 1.1 meV per Mn below parallel spins. The list leaves out further states, from +24 up."]}}